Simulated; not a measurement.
{"formula": "BaInOsO6", "space_group": "P312", "property": "relaxed structure and formation energy", "method": {"name": "r²SCAN", "program": "dft", "known_error": "On oxides and halides in our tests, it missed measured formation enthalpies by 0.07 eV per atom and volumes by 1% on average. Its competing phases and elements may have used any of our builds. Put on one zero, their energies agreed within 0.13 meV per atom in nine of ten, but about one magnetic run in fifty ended in another state."}, "notes": ["A learned potential took the relaxation's first steps, and DFT finished it. No distortion of lower symmetry was looked for, except any that an order of spins or orbitals brings, so the crystal may be unstable against one.", "The values with spin–orbit coupling rest on a further run, with no atom moved and the spins started along c. All the others leave it out.", "The hull is built from a list of measured and predicted phases of these elements, in the same method. Most of those were relaxed by a learned potential and then loosely by DFT, which in a few left the potential's cell as it was.", "In our tests the cohesive energies of 22 transition metals missed by 0.4 eV per atom on average, and a compound carries its elements' errors in proportion.", "The formation energy is relative to bcc Ba, tetragonal In, hcp Os and O₂ molecules.", "Our list of phases has no other structure of this formula, so none was compared.", "Its gap is called direct or indirect in the zone of the magnetic cell, which is twice as large as the crystal's primitive cell and folds its bands.", "The magnetic orders were compared without spin–orbit coupling, which is strong on Os, and can change which is lowest.", "r²SCAN can choose the wrong magnetic order, or give one to a crystal that really has none."], "caution": "Some of these results are doubtful; see the notes after them.", "structure": {"cell": {"a": 5.49, "c": 5.488}, "sites": [["Ba", "1a", 0, 0, 0], ["In", "1d", "1/3", "2/3", 0.5], ["Os", "1f", "2/3", "1/3", 0.5], ["O", "6l", 0.4125, 0.0352, 0.7004]], "relaxed_in": "r²SCAN", "before_relaxation": {"source": "a calculated one from the Alexandria database", "space_group": "P312", "cell": {"a": 5.553, "c": 5.604}, "sites": [["Ba", "1a", 0, 0, 0], ["In", "1d", "1/3", "2/3", 0.5], ["Os", "1f", "2/3", "1/3", 0.5], ["O", "6l", 0.4057, 0.0368, 0.6972]]}}, "values": {"formation_energy_eV_per_atom": -1.749, "energy_above_hull_meV_per_atom": 75, "cohesive_energy_eV_per_atom": 5.04, "band_gap_eV": 0.21, "gap_is_direct": false, "least_direct_gap_eV": 0.35, "density_g_per_cm3": 6.24, "volume_Å3_per_atom": 15.92, "magnetic_order": "antiferromagnetic", "kind_of_order_is_decided_in_this_method": true, "net_moment_μB_per_formula_unit": 0.0, "formation_energy_with_spin_orbit_eV_per_atom": -1.751, "band_gap_with_spin_orbit_eV": 0.15, "dimensions_of_bonding": 3, "is_polar": false, "nearest_neighbours_Å": {"Os–O": 1.88, "In–O": 2.15, "Ba–O": 2.73}, "neighbours": {"Ba": "6 O at 2.73 Å [BaO₆ octahedron, angles 87 to 98°]", "In": "6 O at 2.15 Å", "Os": "6 O at 1.88 Å [OsO₆ octahedron, angles 82 to 100°]", "O": "1 Os at 1.88 Å, 1 In at 2.15 Å (Os–O–In 103°) and 1 Ba at 2.73 Å"}, "shortest_distances_of_other_pairs_Å": {"In–Os": 3.17}, "lowest_mixture_of_other_formulas": [{"formula": "BaOsO5", "space_group": "R32", "share_of_atoms": 0.389, "formation_energy_eV_per_atom": -1.731, "structure_is_from": "our own calculations"}, {"formula": "In2O3", "space_group": "Ia-3", "share_of_atoms": 0.278, "formation_energy_eV_per_atom": -1.851, "structure_is_from": "the Materials Project"}, {"formula": "BaOs2O6", "space_group": "P-1", "share_of_atoms": 0.167, "formation_energy_eV_per_atom": -1.703, "structure_is_by_analogy": true}, {"formula": "Ba2OsO6", "space_group": "P-3m1", "share_of_atoms": 0.167, "formation_energy_eV_per_atom": -2.123, "structure_is_from": "our own calculations"}], "energy_above_that_mixture_meV_per_atom": 75}, "notes_on_the_results": {"notes": ["Through its 6 O, Ba shares corners with 6 In and 6 Os. Through its 6 O, In shares edges with 3 Os, and corners with 6 Ba. Through its 6 O, Os shares edges with 3 In, and corners with 6 Ba.", "In its magnetic order, a distortion shifts atoms by up to 0.01 Å, which is averaged out in the structure that is given.", "Spin–orbit coupling changes the gap by at most a third, and on average narrows the direct gaps by under a third of the least one, so the bands are taken not to be inverted by it.", "Without a U, the gap in r²SCAN of a compound with moments on an open d shell can be several times too narrow."]}, "run_times": {"relaxation_and_ground_state": ["The learned potential PET-MAD, first guess at the structure, which DFT may not use (9 atoms): 13 s on 4 vCPUs (Intel Xeon).", "r²SCAN single point, 5 runs: from 9 s (9 atoms, 150 k-points, light settings) to 16 s (18 atoms, 75 k-points, spin-polarised, light settings) on 4 vCPUs (Intel Xeon), summing to 68 s.", "r²SCAN single point, 6 runs (spin-polarised): from 10 s (18 atoms, 96 k-points, light settings) to 36 s (18 atoms, 384 k-points) on 16 vCPUs (Intel Xeon), summing to 1.7 min.", "r²SCAN relaxation, 2 runs (spin-polarised): 24 s (9 atoms, 7×7×7 k-mesh, 7 steps) and 85 s (18 atoms, 81 k-points, 8 steps) on 16 vCPUs (Intel Xeon).", "r²SCAN single point with band energies, 3 runs (18 atoms, spin-polarised): from 10 s (45 k-points, bands at 12 k-points) to 1.7 min (384 k-points, bands at 22 k-points) on 16 vCPUs (Intel Xeon), summing to 3.2 min.", "r²SCAN+SOC single point with band energies, 2 runs (18 atoms, 45 k-points): 20 s (bands at 12 k-points) and 43 s (with a search for the band edges over many further k-points) on 16 vCPUs (Intel Xeon).", "Together these used 2.2 vCPU-hours."]}}